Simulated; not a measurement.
{"formula": "Ta3Nb4Mo", "space_group": "P4/mmm", "property": "Bader charges", "method": {"name": "r²SCAN, with Bader's analysis of the density", "program": "our DFT code", "known_error": "In our tests on over 100 crystals, our DFT code's and VASP's mean charges of an element differed by 0.01 e in the median, and by about 0.3 e at most, in perchlorates, where our DFT code's match a calculation with all the electrons."}, "notes": ["Sites are numbered by element in the order of the structure's list, and are given only where an element's atoms differ by 0.05 e or more.", "A Bader charge is not an oxidation state: in a salt it's usually smaller, and in an alloy it also counts how the atoms share the space.", "Our own script averages the atoms' charges, and gives any maximum of the density on a bond between two like atoms of a non-metal or metalloid to those atoms.", "Electrons between the atoms, as in an electride, count as an atom's unless the density has a maximum there.", "The values leave out spin–orbit coupling."], "structure": {"cell": {"a": 3.274, "c": 13.206}, "sites": [["Ta", "1a", 0, 0, 0], ["Ta", "2g", 0, 0, 0.2517], ["Nb", "2h", 0.5, 0.5, 0.1266], ["Nb", "2h", 0.5, 0.5, 0.3811], ["Mo", "1b", 0, 0, 0.5]], "relaxed_in": "r²SCAN", "starting_structure": "a calculated one from the Alexandria database"}, "values": {"mean_charges_e": {"Ta": -0.09, "Nb": 0.22, "Mo": -0.6}, "charges_of_unlike_sites_e": {"Nb1": 0.09, "Nb2": 0.34}, "mean_basin_volumes_Å3": {"Ta": 18.7, "Nb": 16.7, "Mo": 18.7}}, "ground_state": {"method": "r²SCAN", "program": "our DFT code", "energy_above_hull_meV_per_atom": 33, "magnetic_order": "none"}, "run_times": {"this_property": ["Our DFT code, r²SCAN single point with Bader charges (8 atoms, 676 k-points): 25 s on 4 vCPUs (AMD EPYC)."]}}